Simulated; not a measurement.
{"formula": "Rh2PtIn", "space_group": "I-4m2", "property": "relaxed structure and formation energy", "method": {"name": "r²SCAN", "program": "dft", "known_error": "On alloys and other crystals with few anions or none in our tests, it missed measured formation enthalpies by 0.05 eV per atom and volumes by 1.5% on average. Its competing phases and elements may have used any of our builds. Put on one zero, their energies agreed within 0.13 meV per atom in nine of ten, but about one magnetic run in fifty ended in another state."}, "notes": ["A learned potential took the relaxation's first steps, and DFT finished it. No distortion of lower symmetry was looked for, except any that an order of spins or orbitals brings, so the crystal may be unstable against one.", "The values with spin–orbit coupling rest on a further run, with no atom moved and the spins started along c. All the others leave it out.", "The hull is built from a list of measured and predicted phases of these elements, in the same method. Most of those were relaxed by a learned potential and then loosely by DFT, which in a few left the potential's cell as it was.", "In our tests the cohesive energies of 22 transition metals missed by 0.4 eV per atom on average, and a compound carries its elements' errors in proportion.", "The states at the Fermi level are averaged over about 0.1 eV.", "A label such as Rh1 counts that element's sites, in the structure's order.", "The formation energy is relative to fcc Rh, fcc Pt and tetragonal In.", "Our list of phases has no other structure of this formula, so none was compared.", "The magnetic orders were compared without spin–orbit coupling, which is strong on Rh, and can change which is lowest.", "r²SCAN can give a metal moments that are too large, or that the real one lacks, and can choose the wrong order."], "values": {"formation_energy_eV_per_atom": -0.277, "energy_above_hull_meV_per_atom": 52, "cohesive_energy_eV_per_atom": 5.02, "band_gap_eV": 0.0, "states_at_fermi_level_per_eV_per_atom": 0.73, "unenhanced_sommerfeld_coefficient_mJ_per_K2_per_mol_of_atoms": 1.72, "density_g_per_cm3": 13.78, "volume_Å3_per_atom": 15.53, "magnetic_order": "ferromagnetic", "kind_of_order_is_decided_in_this_method": true, "net_moment_μB_per_formula_unit": 1.24, "formation_energy_with_spin_orbit_eV_per_atom": -0.268, "band_gap_with_spin_orbit_eV": 0.0, "states_at_fermi_level_with_spin_orbit_per_eV_per_atom": 0.77, "dimensions_of_bonding": 3, "is_polar": false, "nearest_neighbours_Å": {"Rh–In": 2.79, "Rh–Pt": 2.79, "Rh–Rh": 2.79}, "neighbours": {"Rh1": "4 Rh at 2.79 Å, 4 In at 2.79 Å and 4 Pt at 2.82 Å [cuboctahedron]", "Rh2": "4 Rh at 2.79 Å, 4 Pt at 2.79 Å and 4 In at 2.82 Å [cuboctahedron]", "Pt": "8 Rh (4 at 2.79 and 4 at 2.82 Å) and 4 In at 2.79 Å [cuboctahedron]", "In": "8 Rh (4 at 2.79 and 4 at 2.82 Å) and 4 Pt at 2.79 Å [cuboctahedron]"}, "shortest_distances_of_other_pairs_Å": {"Pt–Pt": 3.99, "In–In": 3.99}, "lowest_mixture_of_other_formulas": [{"formula": "Pt3In2", "space_group": "P6_3/mmc", "share_of_atoms": 0.417, "formation_energy_eV_per_atom": -0.583, "structure_is_from": "the Materials Project"}, {"formula": "Rh", "share_of_atoms": 0.417}, {"formula": "RhIn", "space_group": "Pm-3m", "share_of_atoms": 0.167, "formation_energy_eV_per_atom": -0.515, "structure_is_from": "the Materials Project"}], "energy_above_that_mixture_meV_per_atom": 52}, "structure": {"cell": {"a": 3.989, "c": 7.808}, "sites": [["Rh", "2a", 0, 0, 0], ["Rh", "2c", 0, 0.5, 0.25], ["Pt", "2b", 0, 0, 0.5], ["In", "2d", 0, 0.5, 0.75]], "relaxed_in": "r²SCAN", "before_relaxation": {"source": "a calculated one from the Alexandria database", "space_group": "I-4m2", "cell": {"a": 4.021, "c": 7.885}, "sites": [["Rh", "2a", 0, 0, 0], ["Rh", "2c", 0, 0.5, 0.25], ["Pt", "2b", 0, 0, 0.5], ["In", "2d", 0, 0.5, 0.75]]}}, "run_times": {"relaxation_and_ground_state": ["The learned potential PET-MAD, first guess at the structure, which DFT may not use (4 atoms): 9 s on 4 vCPUs (AMD EPYC).", "r²SCAN single point, 7 runs: from 6 s (4 atoms, 800 k-points, light settings) to 27 s (8 atoms, 400 k-points, spin-polarised, light settings) on 4 vCPUs (Intel Xeon), summing to 1.7 min.", "r²SCAN single point, 7 runs (spin-polarised): from 12 s to 53 s (both of those: 16 atoms, 200 k-points, light settings) on 16 vCPUs, summing to 3.4 min.", "r²SCAN relaxation (4 atoms, 600 k-points, spin-polarised, 4 steps): 23 s on 4 vCPUs (Intel Xeon).", "r²SCAN relaxation, 2 runs (spin-polarised): 29 s (4 atoms, 3,456 k-points, 4 steps) and 45 s (16 atoms, 864 k-points, 5 steps) on 16 vCPUs.", "r²SCAN single point (4 atoms, 800 k-points, spin-polarised, light settings): 31 s on 4 vCPUs (Intel Xeon).", "r²SCAN single point (8 atoms, 432 k-points, spin-polarised, light settings): 86 s on 16 vCPUs (Intel Xeon).", "r²SCAN single point with band energies (4 atoms, 3,456 k-points, bands at 301 k-points, spin-polarised): 18 s on 16 vCPUs (Intel Xeon).", "r²SCAN single point with density of states (4 atoms, 15×15×15 k-mesh, spin-polarised): 18 s on 16 vCPUs (Intel Xeon).", "r²SCAN+SOC single point with density of states (4 atoms, 15×15×15 k-mesh): 46 s on 16 vCPUs (Intel Xeon).", "Together these used 2.2 vCPU-hours."]}}